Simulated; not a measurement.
{"formula": "RbPrSeS", "space_group": "R3m", "property": "band gap", "method": {"name": "HSE06, without phonons or spin–orbit coupling", "program": "our DFT code", "known_error": "In our tests on six semiconductors with 4f electrons in the core, HSE06's gap was narrower than the measured one, mostly an edge of absorption, by 0.35 eV on average and by up to 0.6."}, "notes": ["Real 4f levels can lie within the gap, and absorb light below it.", "Coordinates of k are in the reciprocal axes of the conventional cell.", "The remaining notes are on the crystal's structure and ground state.", "Pr is calculated as trivalent, with its 4f electrons held in the core, so their moment and levels are left out. Its PAW file is pslibrary's, regenerated with an added f projector that was set by agreement with VASP."], "structure": {"cell": {"a": 4.297, "c": 23.344}, "sites": [["Rb", "3a", 0, 0, 0], ["Pr", "3a", 0, 0, 0.4949], ["Se", "3a", 0, 0, 0.2332], ["S", "3a", 0, 0, 0.7642]], "relaxed_in": "r²SCAN+rVV10", "starting_structure": "a calculated one from the Open Quantum Materials Database"}, "values": {"band_gap_eV": 2.81, "gap_type": "indirect", "valence_top_at": "Γ", "conduction_bottom_at": "zone-boundary point k = (0, 0.5, 1)", "least_direct_gap_eV": 3.33, "least_direct_gap_at": "zone-boundary point k = (0, 0.5, 1)"}, "ground_state": {"method": "r²SCAN+rVV10", "program": "our DFT code", "energy_above_hull_meV_per_atom": 4, "band_gap_eV": 2.28, "magnetic_order_without_4f_moments": "none"}, "run_times": {"this_property": ["Our DFT code, HSE06 single point with band energies (4 atoms, 81 k-points, bands at 3 k-points): 21 s on 16 vCPUs (AMD EPYC)."]}}